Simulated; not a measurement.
{"formula": "ZrMn4Al", "space_group": "F-43m", "property": "relaxed structure and formation energy", "method": {"name": "r²SCAN", "program": "dft", "known_error": "On magnetic metals in our tests, it missed measured formation enthalpies by 0.08 eV per atom and volumes by 2% on average. Its competing phases and elements may have used any of our builds. Put on one zero, their energies agreed within 0.13 meV per atom in nine of ten, but about one magnetic run in fifty ended in another state."}, "notes": ["A learned potential took the relaxation's first steps, and DFT finished it. No distortion of lower symmetry was looked for, except any that an order of spins or orbitals brings, so the crystal may be unstable against one.", "The hull is built from a list of measured and predicted phases of these elements, in the same method. Most of those were relaxed by a learned potential and then loosely by DFT, which in a few left the potential's cell as it was.", "In our tests the cohesive energies of 22 transition metals missed by 0.4 eV per atom on average, and a compound carries its elements' errors in proportion.", "The states at the Fermi level are averaged over about 0.1 eV.", "The formation energy is relative to ω-Zr (lower in r²SCAN than its usual form), antiferromagnetic δ-Mn (lower in r²SCAN than its usual form) and fcc Al.", "Our list of phases has no other structure of this formula, so none was compared.", "r²SCAN can give a metal moments that are too large, or that the real one lacks, and can choose the wrong order."], "caution": "Some of these results are doubtful; see the notes after them.", "values": {"formation_energy_eV_per_atom": -0.134, "energy_above_hull_meV_per_atom": 82, "cohesive_energy_eV_per_atom": 3.83, "band_gap_eV": 0.0, "states_at_fermi_level_per_eV_per_atom": 0.71, "unenhanced_sommerfeld_coefficient_mJ_per_K2_per_mol_of_atoms": 1.67, "density_g_per_cm3": 6.3, "volume_Å3_per_atom": 14.85, "magnetic_order": "antiferromagnetic", "kind_of_order_is_decided_in_this_method": true, "net_moment_μB_per_formula_unit": 0.0, "dimensions_of_bonding": 3, "is_polar": false, "nearest_neighbours_Å": {"Mn–Mn": 2.48, "Mn–Al": 2.94, "Zr–Mn": 2.94}, "neighbours": {"Zr": "12 Mn at 2.94 Å and 4 Al at 3.07 Å", "Mn": "6 Mn (3 at 2.48 and 3 at 2.54 Å), 3 Al at 2.94 Å and 3 Zr at 2.94 Å [icosahedron]", "Al": "12 Mn at 2.94 Å and 4 Zr at 3.07 Å"}, "lowest_mixture_of_other_formulas": [{"formula": "ZrMnAl", "space_group": "Cmcm", "share_of_atoms": 0.5, "formation_energy_eV_per_atom": -0.431, "structure_is_from": "our own calculations"}, {"formula": "Mn", "share_of_atoms": 0.5}], "energy_above_that_mixture_meV_per_atom": 82}, "structure": {"cell": {"a": 7.09}, "sites": [["Zr", "4a", 0, 0, 0], ["Mn", "16e", 0.6235, 0.6235, 0.6235], ["Al", "4c", 0.25, 0.25, 0.25]], "relaxed_in": "r²SCAN", "before_relaxation": {"source": "a calculated one from the Alexandria database", "space_group": "F-43m", "cell": {"a": 6.834}, "sites": [["Zr", "4a", 0, 0, 0], ["Mn", "16e", 0.6238, 0.6238, 0.6238], ["Al", "4c", 0.25, 0.25, 0.25]]}}, "notes_on_the_results": {"notes": ["The relaxed crystal is itself among the listed phases, one built by analogy with a form of ZrFe₄Al.", "In its magnetic order, a distortion strains the crystal by up to 1.3% and shifts atoms by up to 0.04 Å, which is averaged out in the structure that is given."]}, "run_times": {"relaxation_and_ground_state": ["The learned potential PET-OMat, first guess at the structure, which DFT may not use (6 atoms): 11 s on 4 vCPUs (Intel Xeon).", "r²SCAN single point, 4 runs (6 atoms, spin-polarised): from 14 s (8×8×8 k-mesh, light settings) to 21 s (5×5×5 k-mesh) on 4 vCPUs (AMD EPYC), summing to 72 s.", "r²SCAN relaxation, 2 runs (6 atoms, spin-polarised): 12 s (432 k-points, 6 steps) and 14 s (8×8×8 k-mesh, 5 steps) on 4 vCPUs (AMD EPYC).", "r²SCAN relaxation, 2 runs (spin-polarised): 13 s (6 atoms, 8×8×8 k-mesh, 7 steps) and 30 s (12 atoms, 256 k-points, 8 steps) on 16 vCPUs (AMD EPYC).", "r²SCAN single point, 19 runs: from 5 s (6 atoms, 8×8×8 k-mesh, spin-polarised, light settings) to 27 s (12 atoms, 256 k-points, spin-polarised, light settings) on 4 vCPUs (AMD EPYC), summing to 4.8 min.", "r²SCAN single point, 3 runs (12 atoms, spin-polarised): from 13 s (256 k-points, light settings) to 19 s (490 k-points) on 16 vCPUs (AMD EPYC), summing to 46 s.", "r²SCAN single point with band energies (12 atoms, 490 k-points, bands at 138 k-points, spin-polarised): 30 s on 16 vCPUs (AMD EPYC).", "Together these used 58 vCPU-minutes."]}}